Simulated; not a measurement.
{"formula": "NaEuMo2O8", "space_group": "I-4", "property": "band gap and magnetic moments under pressure", "method": {"name": "r²SCAN, from cells of slightly less and more volume with the shape and atoms relaxed, at 0 K", "program": "dft", "known_error": "In our tests of r²SCAN on nine mostly stiff crystals without moments, the gap's dE/d ln V was on average 1.0 eV from the measured one and its dE/dP 7 meV per GPa, though a soft crystal's error per GPa can be many times that, and those tests say nothing of a magnet's slopes."}, "notes": ["The remaining notes are on the crystal's structure and ground state.", "r²SCAN puts Eu's filled 4f levels too high, which narrows the gap of a compound of divalent Eu or closes it, and its volume can be 5% too small. It also binds trivalent Eu too weakly, by about 0.6 eV for each Eu atom beyond its usual error, in our test against measurement.", "Beside the open 4f shell of trivalent Ce, Eu or Yb, the gap in r²SCAN usually opens at the 4f levels, and was 4 to 8 times too narrow in our tests on five oxides.", "r²SCAN can choose the wrong magnetic order, or give one to a crystal that really has none."], "caution": "The crystal's structure or ground state is in some doubt; see the notes after the results.", "values": {"gap_slope_with_pressure_meV_per_GPa": 45.9, "gap_slope_with_log_volume_eV": -3.55, "least_direct_gap_slope_with_log_volume_eV": -3.55, "log_moment_slope_with_log_volume": 0.14, "hydrostatic_bulk_modulus_GPa": 77.3}, "structure": {"cell": {"a": 5.24, "c": 11.325}, "sites": [["Na", "2a", 0, 0, 0], ["Eu", "2c", 0, 0.5, 0.25], ["Mo", "2b", 0, 0, 0.5], ["Mo", "2d", 0, 0.5, 0.75], ["O", "8g", 0.1462, 0.2392, 0.4117], ["O", "8g", 0.1568, 0.7416, 0.8329]], "relaxed_in": "r²SCAN", "starting_structure": "a calculated one from the Materials Project"}, "ground_state": {"method": "r²SCAN", "program": "dft", "energy_above_hull_meV_per_atom": 0, "band_gap_eV": 0.56, "magnetic_order": "ferromagnetic", "kind_of_order_is_decided_in_this_method": false}, "notes_on_the_results": {"notes": ["With 2% less and more volume (steps of 0.02 in ln V), and the shape and atoms relaxed, in the same magnetic order, the pressure changes by +1.62 and −1.47 GPa, which is a bulk modulus of 77.3 GPa. Each 1% of volume changes a by 0.30% and c by 0.41%.", "The r²SCAN gap changes by +70 meV when squeezed and by −72 meV when stretched, so dE/d ln V is −3.55 eV and dE/dP is 45.9 meV per GPa.", "The gap stays direct, so the least direct gap has nearly the same slope.", "The integral of the spin density's size, which is 0.52 μB per atom, changes by −0.26% when squeezed and by +0.30% when stretched, so d ln m/d ln V is 0.14. The net moment doesn't change.", "The remaining notes are on the crystal's structure and ground state.", "Its Eu has a moment of about 6 μB, which marks it as trivalent, or nearly so. The real trivalent ion has no moment in its ground state, since its orbital moment, which is left out here, cancels its spin. r²SCAN also puts its one empty majority-spin 4f level at or just above the Fermi level, which closes any real gap or makes it far too narrow.", "The magnetic order is undecided, since the lowest states are too close to rank with confidence."]}, "run_times": {"this_property": ["r²SCAN relaxation in a fixed cell, 5 runs (12 atoms, 245 k-points, spin-polarised): from 16 s (2 steps) to 40 s (4 steps) on 16 vCPUs (Intel Xeon), summing to 2.3 min.", "r²SCAN single point with band energies, 3 runs (12 atoms, 245 k-points, bands at 25 k-points, spin-polarised): 17 to 20 s each on 16 vCPUs (Intel Xeon), summing to 56 s.", "Together these used 51 vCPU-minutes."]}}